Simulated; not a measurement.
{"formula": "Na2Pt(BO3)2", "space_group": "R-3", "property": "Bader charges", "method": {"name": "r²SCAN, with Bader's analysis of the density", "program": "our DFT code", "known_error": "In our tests on over 100 crystals, our DFT code's and VASP's mean charges of an element differed by 0.01 e in the median, and by about 0.3 e at most, in perchlorates, where our DFT code's match a calculation with all the electrons."}, "notes": ["A Bader charge is not an oxidation state: in a salt it's usually smaller, and in an alloy it also counts how the atoms share the space.", "Our own script averages the atoms' charges, and gives any maximum of the density on a bond between two like atoms of a non-metal or metalloid to those atoms.", "The values leave out spin–orbit coupling.", "The remaining notes are on the crystal's structure and ground state.", "In our tests on compounds of Rh, Ir, Pd, Pt or Au with oxygen or a halogen, the gap in r²SCAN was typically 30 to 50% narrower than HSE06's, which may itself be too wide."], "structure": {"cell": {"a": 4.885, "c": 16.324}, "sites": [["Na", "6c", 0, 0, 0.1879], ["Pt", "3a", 0, 0, 0], ["B", "6c", 0, 0, 0.4009], ["O", "18f", 0.0313, 0.4104, 0.2603]], "relaxed_in": "r²SCAN", "starting_structure": "a calculated one, made by putting other elements into a structure from the Materials Project or the Crystallography Open Database and relaxing it with the learned potential PET-OMat"}, "values": {"mean_charges_e": {"Na": 0.88, "Pt": 1.71, "B": 2.41, "O": -1.38}, "mean_basin_volumes_Å3": {"Na": 7.8, "Pt": 12.3, "B": 1.6, "O": 13.6}}, "ground_state": {"method": "r²SCAN", "program": "our DFT code", "energy_above_hull_meV_per_atom": 11, "magnetic_order": "none"}, "run_times": {"this_property": ["Our DFT code, r²SCAN single point with Bader charges (11 atoms, 432 k-points): 20 s on 4 vCPUs (Intel Xeon)."]}}